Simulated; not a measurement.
{"formula": "Ti3MoC4", "space_group": "I4/mmm", "property": "Bader charges", "method": {"name": "r²SCAN, with Bader's analysis of the density", "program": "our DFT code", "known_error": "In our tests on over 100 crystals, our DFT code's and VASP's mean charges of an element differed by 0.01 e in the median, and by about 0.3 e at most, in perchlorates, where our DFT code's match a calculation with all the electrons."}, "notes": ["Sites are numbered by element in the order of the structure's list, and are given only where an element's atoms differ by 0.05 e or more.", "A Bader charge is not an oxidation state: in a salt it's usually smaller, and in an alloy it also counts how the atoms share the space.", "Our own script averages the atoms' charges, and gives any maximum of the density on a bond between two like atoms of a non-metal or metalloid to those atoms.", "Electrons between the atoms, as in an electride, count as an atom's unless the density has a maximum there."], "structure": {"cell": {"a": 4.319, "c": 8.671}, "sites": [["Ti", "2a", 0, 0, 0], ["Ti", "4d", 0, 0.5, 0.25], ["Mo", "2b", 0, 0, 0.5], ["C", "4c", 0, 0.5, 0], ["C", "4e", 0, 0, 0.2469]], "relaxed_in": "r²SCAN", "starting_structure": "a calculated one from the Alexandria database"}, "values": {"mean_charges_e": {"Ti": 1.78, "Mo": 1.58, "C": -1.73}, "charges_of_unlike_sites_e": {"C1": -1.69, "C2": -1.77}, "mean_basin_volumes_Å3": {"Ti": 7.7, "Mo": 11.1, "C": 11.7}}, "ground_state": {"method": "r²SCAN", "program": "our DFT code", "energy_above_hull_meV_per_atom": 42, "magnetic_order": "none"}, "run_times": {"this_property": ["Our DFT code, r²SCAN single point with Bader charges (8 atoms, 1,024 k-points): 16 s on 4 vCPUs (AMD EPYC)."]}}